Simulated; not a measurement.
{"formula": "CsHoCdTe3", "space_group": "Cmcm", "property": "point defect", "of": {"defect": "Cd vacancy"}, "method": {"name": "HSE06 supercell at one k-point, with the atoms held where r²SCAN+rVV10 left them after a search in PBEsol, and corrected for its size", "program": "VASP 6.6.1, with our DFT code for the band gap and the permittivities, and pydefect 0.10.1 for the correction", "known_error": "This sort of defect wasn't checked systematically, but donors' levels deeper than 0.1 eV were 0.3 eV from measured ones on average, and anion vacancies' 0.5 eV; it binds localised holes less deeply than our study in r²SCAN, by up to 2 eV in the widest gaps."}, "notes": ["Charges from +2 to −2 were calculated, in a supercell of 48 atoms whose images lie 10.7 Å apart. There, at one mean-value k-point, away from Γ, VASP relaxed 25 defect structures with PBEsol, and then, with r²SCAN+rVV10, the best at each charge that the defect held. A relaxation stops, often at its first step in the second functional, once it is predicted to gain under 4 meV more in the first or 8 meV in the second, and that gain is counted. One that runs out of steps may have up to 50 meV left. The size correction (after Kumagai and Oba) uses a static permittivity of 7.3 to 14.3 by axis.", "At a charge of 0 or above, the vacancy's holes can bond the anions around it in many ways. So further starting structures brought those anions together, or moved one towards the empty site. The most promising new structures, if any, were also relaxed in r²SCAN+rVV10, and count where it finds them clearly lower. A still lower one isn't ruled out.", "Only the nearest neighbours are listed, so longer bonds may be left out.", "The remaining notes are on the crystal's structure and ground state.", "Ho is calculated as trivalent, with its 4f electrons held in the core, so their moment and levels are left out. Its PAW file is pslibrary's, regenerated with an added f projector that was set by agreement with VASP.", "The gap in r²SCAN+rVV10 is typically 20 to 30% too narrow, by our tests.", "With spin–orbit coupling a gap in r²SCAN+rVV10 is usually too narrow, so it needn't be nearer the real one than the gap without.", "The ground state's values with spin–orbit coupling are our DFT code's without it, plus the changes that VASP finds in r²SCAN, since our DFT code can't add it with our PAW files that hold 4f electrons in the core."], "caution": "The crystal's structure or ground state is in some doubt; see the notes after the results.", "values": {"host_band_gap_eV": 2.19, "stable_charges": [0, -2], "transition_levels": [{"charges": "0/-2", "above_valence_band_eV": 0.69, "below_conduction_band_eV": 1.5}]}, "structure": {"cell": {"a": 4.476, "b": 16.729, "c": 11.731}, "sites": [["Cs", "4c", 0, 0.2512, 0.25], ["Ho", "4a", 0, 0, 0], ["Cd", "4c", 0, 0.5414, 0.25], ["Te", "4c", 0, 0.936, 0.25], ["Te", "8f", 0, 0.3758, 0.5442]], "relaxed_in": "r²SCAN+rVV10", "starting_structure": "a measured one from the Crystallography Open Database"}, "ground_state": {"method": "r²SCAN+rVV10", "program": "our DFT code", "energy_above_hull_meV_per_atom": 0, "magnetic_order_without_4f_moments": "none"}, "notes_on_the_results": {"notes": ["VASP then ran HSE06 on five of the defect's structures and on the perfect cell, with the atoms held. Those are the states that were stable in r²SCAN or might become so, and the hybrid hasn't tested any other charge. The valence-band top is the perfect cell's highest level, moved by r²SCAN's step from its k-point to the true top, and the gap of 2.2 eV is HSE06's by our DFT code. These values leave out spin–orbit coupling, which narrows the ground state's gap by 0.25 eV. The 4f electrons of Ho are held in the core, so any band edge, level or trapping that they would bring is left out.", "As the Fermi level rises through the gap, the defect's charge goes from 0 to −2. (0/−2) lies 0.69 eV above the valence-band top and 1.50 eV below the conduction-band bottom. It takes more than one electron at once (negative U), and there the charge −1 lies 0.16 eV higher. No positive state was found to be stable in the gap (though the crossing (+2/0) lies only 0.09 eV inside the valence band).", "Counting from the valence-band top, the study from r²SCAN+rVV10's energies, in the same gap, has (0/−1) unsettled at 0.35 eV; (−1/−2) at 0.76 eV. That study's energy at a charge of −1 isn't plain r²SCAN's, whose self-interaction tends to spread a carrier. The trapped hole's energy is taken from its orbital, as calculated in the same structure without that carrier.", "At a charge of −2, its 4 nearest Te (at first 2.78 to 2.85 Å away) move about 0.05 Å inwards. At a charge of 0, one Te atom nearby moves 1.0 Å towards the site, and then has 1 Te at 2.82 Å and 2 Ho at 3.05 to 3.23 Å, while one other Te atom moves 0.9 Å towards the site.", "With self-interaction taken out, the study in r²SCAN traps a hole 0.76 eV from the valence-band top, at a charge of −1. Methods can differ by half an eV or more on such a carrier, even on one structure.", "The remaining notes are on the crystal's structure and ground state.", "The ground state's band edges weren't searched for again with spin–orbit coupling, so its gap with that may be too wide."]}, "run_times": {"this_property": ["Our DFT code, r²SCAN single point, 2 runs (12 atoms): 14 s (24 k-points) and 29 s (120 k-points) on 4 vCPUs (Intel Xeon).", "Our DFT code, r²SCAN single point with band energies (12 atoms, 24 k-points, bands at 48 k-points): 6 s on 16 vCPUs (AMD EPYC).", "Our DFT code, r²SCAN single point with band energies, 2 runs (12 atoms): 20 s (24 k-points, bands at 8 k-points) and 31 s (81 k-points, bands at 4 k-points) on 4 vCPUs (Intel Xeon).", "Our DFT code, HSE06 single point with band energies (12 atoms, 24 k-points, bands at 1 k-point): 2.5 min on 16 vCPUs (AMD EPYC).", "Our DFT code, r²SCAN DFPT Γ-point phonons, permittivity and Born charges with their ground state (12 atoms, 48 k-points, 256-point k-mesh for the field's response in a reduced basis): 9.7 min on 16 vCPUs (AMD EPYC).", "pydefect, finite-size charge corrections, 31 runs: 2 to 4 s each on 4 vCPUs, summing to 73 s.", "Its runs, timed or not, include those on the perfect crystal, and the semilocal search for the defect's structures."]}}